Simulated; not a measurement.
{"formula": "Mg3IrIn3", "space_group": "P6_3/mmc", "property": "plasma frequency and Fermi velocity", "method": {"name": "r²SCAN", "program": "The DFT code and BoltzTraP2 26.3.1", "known_error": "In our tests on 28 metals, its plasma frequencies missed the measured ones by 13% in the median and were mostly too high, most of all in the magnets Fe and FeSn, at 1.7 and 2.6 times the measured."}, "notes": ["BoltzTraP2 interpolated the bands from 1008 irreducible k-points. The sums over the Fermi surface are at 300 K, without spin–orbit coupling. The plasma frequency is Drude's, unscreened. All electrons are taken to have one mean free path λ, which isn't calculated. Correlations that make electrons heavier are left out."], "structure": {"cell": {"a": 8.668, "c": 4.454}, "sites": [["Mg", "6h", 0.5571, 0.1142, 0.25], ["Ir", "2c", "1/3", "2/3", 0.25], ["In", "6h", 0.1489, 0.2978, 0.25]], "relaxed_in": "r²SCAN", "starting_structure": "a calculated one from the Alexandria database"}, "values": {"plasma_frequency_eV": 4.62, "rms_fermi_velocity_1e5_m_per_s": 6.3, "resistivity_times_mean_free_path_1e-16_ohm_m2": 16.4, "lowest_plasma_frequency_eV": 4.09, "highest_plasma_frequency_eV": 5.53, "resistivity_times_mean_free_path_along_best_axis_1e-16_ohm_m2": 12.8, "resistivity_times_mean_free_path_along_worst_axis_1e-16_ohm_m2": 19.2}, "ground_state": {"method": "r²SCAN", "program": "dft", "energy_above_hull_meV_per_atom": 20, "magnetic_order": "none"}, "notes_on_the_results": {"notes": ["The plasma frequency is 4.09 eV in the ab plane and 5.53 along c, with a root mean square of 4.62. On their own k-mesh, these sums have 0.43 states per eV and atom at the Fermi level.", "The resistivity times λ is 19.2 × 10⁻¹⁶ Ω m² in the ab plane and 12.8 along c, with a harmonic mean of 16.4."]}, "run_times": {"this_property": ["r²SCAN single point with band energies, 9 runs (14 atoms, 225 k-points): from 9 s (bands at 36 k-points) to 50 s (bands at 1,008 k-points) on 16 vCPUs (AMD EPYC), summing to 3.5 min.", "BoltzTraP2, band interpolation and Boltzmann transport, 5 runs (14 atoms, 7 bands): from 8 s (36 irreducible k-points) to 19 s (1,008 irreducible k-points) on 4 vCPUs (AMD EPYC), summing to 54 s.", "Together these used 59 vCPU-minutes."]}}